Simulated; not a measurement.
{"formula": "AgGeF6", "space_group": "P-1", "property": "phonon spectrum", "method": {"name": "harmonic phonons by finite displacements in r²SCAN", "program": "The DFT code for the forces and phonopy 4.13 for the dynamical matrices, with our own scripts for the force constants, their interpolation and the sums", "known_error": "In our tests of r²SCAN on magnetic insulators, mostly with a U, the highest optical frequency at Γ, without any longitudinal shift, was typically 1% from the measured one and at worst 35% (17 crystals), and the entropy, which lacks the spins' part, up to 22% too low (4). Those tests had phonopy's usual interpolation, and not this one, which hasn't been tested against measurement. It's least sure for the softest sound waves, which it can make too stiff or too soft, and so for the displacements, above all in layers, chains or molecules."}, "notes": ["The force constants are from frozen waves at 8 distinct wavevectors, on a superlattice that is at least 9 Å across. 2 further waves were calculated apart, and the interpolation doesn't use them.", "The LO–TO splitting is from Born charges and ε∞ found by perturbation theory with PBEsol+U, on the crystal as relaxed in PBEsol+U, with a U of 5 eV on Ag, so the longitudinal modes and the highest frequency are less sure than the rest.", "The optical frequencies at Γ are without the shift of the longitudinal modes.", "On a superlattice under 10 Å across the displacements may be off by 5% or more, since it has few of the long waves on which they rest.", "The sums over the modes are given whether or not the crystal survives to each temperature, and leave out anharmonicity, thermal expansion and the spins' part.", "An instability between the calculated wavevectors could be missed, as could a weak one to a uniform strain.", "The Debye temperature is that of a Debye spectrum with the same mean frequency, and can lie far from the usual one, which rests on the sound waves.", "Wavevectors q are in the reciprocal axes of the conventional cell.", "The remaining notes are on the crystal's structure and ground state.", "r²SCAN can choose the wrong magnetic order, or give one to a crystal that really has none."], "caution": "The crystal's structure or ground state is in some doubt; see the notes after the results.", "structure": {"cell": {"a": 4.942, "b": 5.149, "c": 5.339, "alpha": 65.15, "beta": 89.24, "gamma": 60.14}, "sites": [["Ag", "1a", 0, 0, 0], ["Ge", "1f", 0.5, 0, 0.5], ["F", "2i", 0.1286, 0.1491, 0.2681], ["F", "2i", 0.2654, 0.1597, 0.7273], ["F", "2i", 0.4513, 0.398, 0.2927]], "relaxed_in": "r²SCAN", "starting_structure": "a calculated one, made by putting other elements into a structure from the Materials Project or the Crystallography Open Database and relaxing it with the learned potential PET-OMat"}, "values": {"has_imaginary_modes": false, "highest_frequency_cm-1": 709, "optical_frequencies_at_gamma_cm-1": [101, 120, 129, 151, 168, 195, 201, 223, 276, 304, 305, 326, 339, 361, 383, 395, 497, 536, 544, 640, 662], "highest_longitudinal_frequency_at_gamma_cm-1": 709, "frequencies_at_zone_boundary_cm-1": {"q = (0, 1/2, 0)": [32, 42, 83, 87, 100, 114, 166, 173, 178, 201, 236, 282, 296, 311, 321, 339, 366, 394, 414, 536, 543, 544, 632, 681], "q = (1/2, 1/2, 0)": [56, 69, 73, 92, 99, 119, 137, 188, 192, 224, 239, 240, 293, 303, 351, 352, 368, 371, 458, 492, 499, 590, 641, 691], "q = (0, 1/2, 1/2)": [62, 76, 81, 92, 108, 125, 125, 180, 198, 212, 227, 271, 304, 311, 334, 341, 373, 378, 461, 501, 503, 591, 639, 680], "q = (1/2, 1/2, 1/2)": [62, 74, 80, 87, 115, 129, 147, 164, 165, 210, 228, 278, 284, 320, 326, 343, 387, 398, 465, 534, 540, 541, 630, 669], "q = (1/2, 0, 1/2)": [62, 72, 81, 104, 123, 123, 142, 151, 166, 208, 229, 280, 280, 323, 325, 347, 380, 405, 471, 527, 538, 541, 628, 671], "q = (0, 0, 1/2)": [70, 72, 77, 83, 105, 126, 131, 183, 196, 206, 230, 282, 310, 319, 341, 344, 350, 369, 461, 499, 503, 594, 640, 691], "q = (1/2, 0, 0)": [71, 80, 89, 90, 98, 119, 134, 193, 193, 224, 235, 240, 295, 302, 348, 355, 368, 382, 459, 498, 515, 601, 637, 672]}, "dispersion_cm-1": {"(ζ, 0, 0)": {"ζ = 0": [0, 0, 0, 101, 128, 129, 151, 179, 196, 201, 236, 282, 304, 317, 326, 339, 377, 394, 395, 497, 536, 613, 640, 671], "ζ = 1/8*": [21, 28, 29, 101, 124, 128, 155, 172, 196, 206, 236, 276, 300, 316, 330, 343, 375, 391, 404, 500, 532, 610, 640, 671], "ζ = 1/4*": [43, 53, 55, 101, 113, 126, 149, 175, 195, 215, 236, 262, 295, 313, 338, 350, 372, 388, 423, 506, 522, 606, 639, 671], "ζ = 3/8*": [61, 72, 76, 99, 101, 122, 138, 187, 194, 221, 235, 247, 293, 306, 345, 354, 369, 384, 445, 508, 513, 602, 638, 672], "ζ = 1/2": [71, 80, 89, 90, 98, 119, 134, 193, 193, 224, 235, 240, 295, 302, 348, 355, 368, 382, 459, 498, 515, 601, 637, 672]}, "(0, ζ, 0)": {"ζ = 0": [0, 0, 0, 101, 129, 142, 153, 168, 196, 201, 227, 278, 304, 305, 326, 339, 362, 395, 405, 497, 536, 544, 640, 708], "ζ = 1/8*": [12, 14, 40, 98, 122, 140, 156, 168, 195, 200, 229, 278, 302, 306, 326, 339, 363, 395, 406, 503, 535, 543, 639, 705], "ζ = 1/4*": [23, 26, 71, 94, 110, 129, 161, 170, 192, 197, 233, 279, 300, 308, 324, 340, 365, 395, 410, 518, 535, 543, 636, 698], "ζ = 3/8*": [30, 37, 79, 97, 106, 111, 164, 172, 183, 200, 236, 281, 297, 310, 322, 339, 366, 394, 412, 535, 536, 542, 633, 687], "ζ = 1/2": [32, 42, 83, 87, 100, 114, 166, 173, 178, 201, 236, 282, 296, 311, 321, 339, 366, 394, 414, 536, 543, 544, 632, 681]}, "(0, 0, ζ)": {"ζ = 0": [0, 0, 0, 101, 121, 129, 164, 171, 196, 201, 223, 295, 304, 326, 327, 339, 362, 383, 395, 497, 544, 597, 640, 689], "ζ = 1/8*": [19, 23, 35, 101, 120, 124, 162, 168, 194, 209, 222, 293, 306, 326, 328, 341, 360, 379, 404, 497, 540, 596, 640, 689], "ζ = 1/4*": [39, 44, 66, 98, 109, 122, 151, 172, 195, 216, 222, 288, 308, 323, 331, 344, 356, 374, 424, 498, 529, 595, 640, 690], "ζ = 3/8*": [58, 61, 84, 92, 98, 123, 139, 178, 196, 211, 228, 284, 309, 321, 336, 348, 350, 370, 448, 499, 513, 594, 640, 691], "ζ = 1/2": [70, 72, 77, 83, 105, 126, 131, 183, 196, 206, 230, 282, 310, 319, 341, 344, 350, 369, 461, 499, 503, 594, 640, 691]}}, "density_of_states": {"bin_width_cm-1": 40, "percent_of_modes": [1, 9, 11, 8, 8, 9, 3, 9, 10, 7, 2, 3, 5, 4, 3, 4, 3, 2]}, "mean_frequency_cm-1": 298, "mean_frequency_by_element_cm-1": {"Ag": 143, "Ge": 301, "F": 323}, "debye_temperature_of_the_mean_frequency_K": 571, "widest_gap_cm-1": 20, "branch_groups": [{"branches": 23, "range_cm-1": [0, 642], "kinetic_energy_percent": {"F": 75, "Ag": 13, "Ge": 12}}, {"branches": 1, "range_cm-1": [662, 709], "kinetic_energy_percent": {"F": 70, "Ge": 30}}], "zero_point_energy_meV_per_atom": 55.4, "vibrational_free_energy_meV_per_atom": {"50 K": 55, "100 K": 52, "200 K": 39, "298 K": 18, "600 K": -85, "1000 K": -278}, "vibrational_entropy_J_per_K_mol_atoms": {"50 K": 2.6, "100 K": 7.6, "200 K": 17.0, "298 K": 24.5, "600 K": 40.0, "1000 K": 52.3}, "isochoric_heat_capacity_J_per_K_mol_atoms": {"50 K": 4.7, "100 K": 10.0, "200 K": 17.0, "298 K": 20.4, "600 K": 23.6, "1000 K": 24.4}, "isochoric_specific_heat_at_298_K_J_per_g_K": 0.554, "mean_on_site_force_constant_N_per_m": {"Ag": 195, "Ge": 558, "F": 153}, "rms_displacement_along_one_axis_at_298_K_Å": {"Ag": 0.112, "Ge": 0.102, "F": 0.138}, "rms_displacement_along_one_axis_at_0_K_Å": {"Ag": 0.041, "Ge": 0.039, "F": 0.066}, "rms_displacement_by_axis_at_298_K_Å": {"Ag": {"a": 0.109, "b": 0.116, "c": 0.103}, "Ge": {"a": 0.099, "b": 0.107, "c": 0.095}, "F": {"a": 0.133, "b": 0.139, "c": 0.136}}}, "ground_state": {"method": "r²SCAN", "program": "dft", "energy_above_hull_meV_per_atom": 0, "magnetic_order": "antiferromagnetic"}, "notes_on_the_results": {"notes": ["For the interpolation, each force constant, apart from the dipoles' part, which is summed by Ewald's method, is shared among its pair's periodic images, with weights that fall as the seventh power of their distance, and the shares are then adjusted to meet Born and Huang's conditions of rotational invariance and zero stress. That leaves the modes at the superlattice's own wavevectors as they were calculated.", "Calculated apart, the lowest mode is 20 cm⁻¹ at q = (1/6, 1/6, 1/6), where the interpolation gives 18, and 16 cm⁻¹ at q = (0, 1/6, 0), where the interpolation gives 16.", "The zone's boundary is listed only where a wave doubles the cell. The softest mode there has 40% of its kinetic energy on Ag, 35% on F and 25% on Ge, and moves the atoms mostly along a.", "The forces are those of its calculated antiferromagnetic order at 0 K.", "The dispersion's lines are in the reciprocal axes of the conventional cell, and run from Γ up to the wave that doubles the primitive cell. A point with * is interpolated, which is least sure for the lowest branches, and can make a real mode imaginary, or an imaginary one real. At ζ = 0 the longitudinal modes have their shift for that direction. On a superlattice under 10 Å across, a low mode with * can be off by half or more, as one was in our test of HfVGe.", "The remaining notes are on the crystal's structure and ground state.", "Without a U, the gap in r²SCAN of a compound with moments on an open d shell can be several times too narrow."]}, "run_times": {"this_property": ["r²SCAN single point, 151 runs (spin-polarised): from 8 s (16 atoms, 144 k-points) to 3.0 min (96 atoms, 24 k-points) on 16 vCPUs, summing to 87 min.", "PBEsol+U single point, 4 runs (16 atoms, spin-polarised): from 9 s (32 k-points, light settings) to 15 s (60 k-points) on 4 vCPUs (AMD EPYC), summing to 50 s.", "PBEsol+U search for the lowest filling of the orbitals, 2 runs (16 atoms, spin-polarised, light settings): 5 s (12 k-points) and 7 s (18 k-points) on 4 vCPUs (AMD EPYC).", "PBEsol+U relaxation, 2 runs (16 atoms, spin-polarised): 18 s (196 k-points, 2 steps) and 20 s (60 k-points, 10 steps) on 16 vCPUs (AMD EPYC).", "PBEsol+U single point with band energies, 3 runs (16 atoms, 196 k-points, spin-polarised): from 12 s (bands at 15 k-points) to 25 s (bands at 89 k-points) on 16 vCPUs (AMD EPYC), summing to 61 s.", "PBEsol+U DFPT permittivity and Born charges with their ground state (16 atoms, 80 k-points, further k-points of its own for the field's response, spin-polarised): 35 s on 16 vCPUs (AMD EPYC).", "phonopy, phonon spectrum and thermal properties from given force constants (8 atoms): 4 s on 4 vCPUs (AMD EPYC).", "phonopy, phonon spectrum and thermal properties from given force constants (8 atoms): 37 s on 1 vCPU (Intel Xeon).", "phonopy, phonon density of states from given force constants (8 atoms): 16 s on 1 vCPU (Intel Xeon).", "phonopy, phonon dispersion from given force constants (8 atoms): 1 s on 1 vCPU (Intel Xeon).", "Together these used 24 vCPU-hours."]}}